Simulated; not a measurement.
{"material": "amorphous Hf₄₅Si₂₈Mg₁₈Ti₉ oxide", "nominal_atomic_percent": {"Hf": 15.96, "Mg": 6.38, "O": 64.54, "Si": 9.93, "Ti": 3.19}, "how_its_cells_were_made": "The learned potential PET-MAD-S 1.6 cooled 6 melts of about 100 atoms (starting temperature 4200 to 4500 K) at 93 to 99 K/ps, with its pressure corrected to DFT's, to 45% of their starting temperature, and then to 300 K in a few ps. VASP, in r²SCAN+rVV10 without spin, then relaxed each glass's atoms and volume at 0 K. Springs kept the hot anions from pairing. So fast a quench leaves more disorder than a real glass has, and the composition may really crystallise or unmix.", "cell": "Number 4 of 6. One cell's values scatter about the glass's.", "atoms_in_the_cell": {"Hf": 16, "Mg": 6, "O": 66, "Si": 10, "Ti": 4}, "structure": {"method": "A learned potential's quench, last relaxed in r²SCAN+rVV10 by our DFT code.", "cubic_cell_side_angstrom": 10.664, "positions_angstrom": {"Hf": [[8.13, 5.0, 1.17], [6.14, 4.15, 7.88], [6.34, 1.16, 2.2], [9.43, 0.37, 7.7], [0.88, 8.99, 2.19], [5.92, 0.75, 6.4], [6.7, 10.11, 9.98], [9.44, 0.88, 1.33], [2.12, 2.51, 1.64], [8.47, 1.94, 5.0], [9.27, 9.26, 4.47], [0.51, 5.62, 0.91], [3.54, 0.22, 4.3], [9.72, 5.13, 4.41], [1.82, 10.28, 9.76], [2.41, 1.56, 7.15]], "Mg": [[2.31, 6.74, 8.18], [1.89, 7.62, 4.68], [7.84, 7.99, 8.12], [9.23, 5.15, 8.02], [9.98, 8.49, 10.13], [4.83, 8.27, 6.48]], "O": [[0.13, 8.1, 3.92], [5.2, 8.04, 2.64], [9.78, 9.92, 2.57], [2.61, 1.94, 3.51], [6.36, 6.45, 4.44], [9.6, 7.12, 8.16], [4.46, 5.42, 1.96], [3.38, 0.48, 8.66], [3.92, 3.23, 0.62], [4.97, 9.59, 0.2], [6.27, 1.65, 4.36], [7.55, 5.48, 6.88], [2.4, 9.11, 0.73], [4.09, 1.66, 6.02], [9.29, 2.08, 6.86], [7.87, 0.11, 5.92], [3.57, 4.8, 4.17], [1.4, 5.46, 9.54], [4.88, 2.8, 8.59], [0.18, 7.54, 0.95], [5.71, 3.21, 2.56], [4.19, 7.08, 0.03], [3.74, 7.06, 5.45], [8.82, 6.85, 5.11], [0.42, 1.64, 2.37], [2.37, 9.48, 3.54], [6.35, 4.49, 0.38], [2.56, 1.16, 0.25], [1.79, 0.51, 5.53], [7.62, 10.6, 1.04], [0.75, 0.54, 8.19], [7.42, 6.61, 2.06], [7.82, 3.77, 8.89], [1.25, 7.42, 6.61], [8.97, 1.29, 9.55], [5.75, 1.37, 0.15], [6.76, 7.92, 6.55], [5.13, 4.64, 6.05], [10.12, 3.11, 4.4], [0.9, 8.56, 8.84], [7.73, 4.03, 4.35], [0.86, 3.44, 0.29], [9.84, 5.13, 2.4], [9.37, 5.62, 10.51], [1.98, 4.58, 2.08], [8.56, 9.49, 9.12], [6.7, 2.75, 6.35], [2.18, 3.02, 8.59], [10.24, 3.6, 8.9], [5.31, 5.74, 8.69], [10.05, 0.56, 4.72], [0.13, 10.26, 0.3], [6.4, 8.04, 9.43], [3.95, 7.87, 8.22], [2.44, 7.01, 2.68], [10.42, 4.87, 6.52], [4.73, 0.22, 2.7], [1.53, 2.98, 5.85], [4.82, 9.93, 5.57], [8.27, 1.52, 2.9], [2.61, 5.13, 6.72], [1.08, 5.39, 4.55], [9.92, 9.22, 6.63], [7.51, 8.76, 3.69], [6.28, 0.25, 8.25], [8.81, 3.0, 0.63]], "Si": [[7.33, 6.64, 5.75], [8.94, 2.89, 9.66], [1.11, 3.84, 9.41], [3.82, 5.48, 5.62], [5.11, 4.12, 1.31], [3.08, 5.55, 2.79], [1.23, 4.57, 5.96], [5.0, 7.2, 9.29], [6.62, 7.51, 3.16], [0.08, 8.07, 7.46]], "Ti": [[6.03, 3.5, 4.62], [4.1, 8.47, 1.23], [0.79, 1.74, 4.37], [4.23, 1.78, 9.91]]}}, "density": {"method": "The volume that VASP's r²SCAN+rVV10 gave after the learned potential's quench.", "known_error": "It was 4% from the measured density (root mean square) in 45 oxide glasses and dense films.", "g_per_cm3": 6.2}, "thermal_conductivity": {"method": "Calculated by the harmonic theory of Allen and Feldman, in r²SCAN+rVV10 without spin, by our plane-wave PAW DFT code. That relaxed the cell's atoms again at its volume, to 0.003 eV/Å, and found its force constants by perturbation theory, at 500 eV and Γ. They were interpolated to 4×4×4 wavevectors, with the long-ranged forces of the Born charges. A mode's diffusivity sums its couplings to the others by the heat flux, and we gave that sum's delta function a Gaussian's standard deviation of 1.2 meV, which is four spacings of the lower half of the modes. The modes have Bose–Einstein statistics, and the structure is frozen at every temperature. Anharmonicity, the long free paths of sound waves, any electrons' heat and a film's interfaces are left out.", "known_error": "It usually reads low, and it failed its check on films. For about 55 bulk oxide glasses at room temperature, it gave a median 0.8 of the measured value, and 0.65 to 1.1 for eight in ten. About a quarter of those were measured as diffusivities, which we multiplied by our own heat capacities. For 19 oxide and nitride films the median was 0.8 too, but that range was 0.5 to 1.6, and it predicted the changes between one laboratory's films no better than assuming none. In–Zn and In–Ga–Zn oxides read 0.45 to 0.75, and no oxide of Hf or Zr could be checked. Other temperatures are nearly unchecked, and the cold values can be much lower still, as Si₃N₄'s was at 100 K.", "at_300_k_w_per_m_k": 0.806, "along_x_y_and_z_at_300_k_w_per_m_k": [0.858, 0.688, 0.873], "by_temperature_w_per_m_k": {"100 K": 0.377, "150 K": 0.537, "200 K": 0.656, "250 K": 0.743, "300 K": 0.806, "400 K": 0.888, "500 K": 0.936, "600 K": 0.965}}, "dielectric_response": {"method": "Perturbation theory in r²SCAN+rVV10 by our DFT code, on a shifted 2×2×2 mesh, with the ions' part from the harmonic modes at Γ. One soft mode can dominate that part in a cell.", "known_error": "These weren't themselves checked against measurements. In 356 oxide cells both constants were a median 2% above those of a method in VASP, whose static constant erred by about 25% against measured oxides. That one was 1.6 to 1.8 times too high for five of nine films with much La or Zr, and only 0.4 to 0.6 of the four highest measured constants, those of Nb₂O₅, SrTa₂O₆, LaLuO₃ and a bismuth borate.", "electronic_dielectric_constant": 3.74, "static_dielectric_constant": 13.9, "mean_born_charges_e": {"Hf": 4.92, "Mg": 2.2, "O": -2.19, "Si": 3.45, "Ti": 4.48}}, "run_times": ["r²SCAN+rVV10 relaxation, perturbation theory with a field and Allen–Feldman sums in our DFT code (102 atoms): 655 s on 16 vCPUs (AMD EPYC)."]}